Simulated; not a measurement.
{"formula": "Ce5Ir4", "space_group": "Pnma", "property": "a calculation that gave no result", "of": {"calculation": "the spins' linear response", "settings": {"transition": "Curie", "functional": "r2SCAN"}}, "method": {"name": "the spins' linear response, for the crystal as relaxed in r²SCAN", "program": "dft"}, "notes": ["The remaining notes are on the crystal's structure and ground state.", "r²SCAN leaves the 4f electron of trivalent Ce at the Fermi level, which can make an insulator a metal. A partly filled 4f shell has several states in r²SCAN, and a calculation can end in one that is up to 0.1 eV per atom above the lowest.", "r²SCAN can give a metal moments that are too large, or that the real one lacks, and can choose the wrong order."], "caution": "The crystal's structure or ground state is in some doubt; see the notes after the results.", "structure": {"cell": {"a": 7.399, "b": 14.782, "c": 7.586}, "sites": [["Ce", "4c", 0.1876, 0.25, 0.0242], ["Ce", "8d", 0.0076, 0.5927, 0.6779], ["Ce", "8d", 0.1547, 0.6208, 0.1653], ["Ir", "4c", 0.0461, 0.25, 0.6297], ["Ir", "4c", 0.3084, 0.25, 0.3682], ["Ir", "8d", 0.1877, 0.0369, 0.9578]], "relaxed_in": "r²SCAN", "starting_structure": "a measured one from the Crystallography Open Database"}, "ground_state": {"method": "r²SCAN", "program": "dft", "energy_above_hull_meV_per_atom": 9, "magnetic_order": "ferromagnetic", "kind_of_order_is_decided_in_this_method": false}, "notes_on_the_results": {"notes": ["The calculation in r²SCAN gave no ordering temperature. The response didn't end in the time that it was given, so there are no values.", "The remaining notes are on the crystal's structure and ground state.", "The magnetic order is undecided, since the lowest states are too close to rank with confidence."]}, "run_times": {"this_calculation": ["r²SCAN single point (36 atoms, 18 k-points, spin-polarised, light settings): 40 s on 16 vCPUs (Intel Xeon).", "r²SCAN single point with exchange couplings, with its SCF unconverged (36 atoms, 120 k-points, spin-polarised): 25 min on 32 vCPUs (Intel Xeon).", "r²SCAN single point with exchange couplings, unfinished (36 atoms, 120 k-points, spin-polarised): 5.0 h on 32 vCPUs (Intel Xeon).", "Together these used 173 vCPU-hours."]}}